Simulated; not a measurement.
{"formula": "LaPd2Al4", "space_group": "Pnma", "property": "Bader charges", "method": {"name": "r²SCAN, with Bader's analysis of the density", "program": "our DFT code", "known_error": "In our tests on over 100 crystals, our DFT code's and VASP's mean charges of an element differed by 0.01 e in the median, and by about 0.3 e at most, in perchlorates, where our DFT code's match a calculation with all the electrons."}, "notes": ["Sites are numbered by element in the order of the structure's list, and are given only where an element's atoms differ by 0.05 e or more.", "A Bader charge is not an oxidation state: in a salt it's usually smaller, and in an alloy it also counts how the atoms share the space.", "Our own script averages the atoms' charges, and gives any maximum of the density on a bond between two like atoms of a non-metal or metalloid to those atoms.", "Electrons between the atoms, as in an electride, count as an atom's unless the density has a maximum there."], "structure": {"cell": {"a": 17.357, "b": 4.239, "c": 7.16}, "sites": [["La", "4c", 0.1166, 0.25, 0.0144], ["Pd", "4c", 0.2362, 0.25, 0.5466], ["Pd", "4c", 0.4635, 0.25, 0.8392], ["Al", "4c", 0.0965, 0.25, 0.5016], ["Al", "4c", 0.2977, 0.25, 0.231], ["Al", "4c", 0.311, 0.25, 0.8498], ["Al", "4c", 0.4585, 0.25, 0.2155]], "relaxed_in": "r²SCAN", "starting_structure": "a calculated one from the Alexandria database"}, "values": {"mean_charges_e": {"La": 1.47, "Pd": -3.04, "Al": 1.15}, "charges_of_unlike_sites_e": {"Pd1": -3.33, "Pd2": -2.75, "Al1": 1.45, "Al2": 1.12, "Al3": 1.41, "Al4": 0.62}, "mean_basin_volumes_Å3": {"La": 23.4, "Pd": 31.0, "Al": 11.6}}, "ground_state": {"method": "r²SCAN", "program": "our DFT code", "energy_above_hull_meV_per_atom": 2, "magnetic_order": "none"}, "run_times": {"this_property": ["Our DFT code, r²SCAN single point with Bader charges (28 atoms, 160 k-points): 43 s on 16 vCPUs (AMD EPYC)."]}}